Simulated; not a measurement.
{"material": "amorphous As₂₆Ge₂₁Te₄₃Se₁₀", "family": "infrared chalcogenide glasses", "design": {"base": "Te", "second": "Ge", "second_percent": 21, "third": "As", "third_percent": 26, "fourth": "Se", "fourth_percent": 10}, "nominal_atomic_percent": {"As": 26.0, "Ge": 21.0, "Se": 10.0, "Te": 43.0}, "method": "One cell of this glass, which learned potentials quenched from the melt and DFT then relaxed. One cell's values scatter about the glass's. The melts were cooled under a load, which was chosen to bring six trial glasses near their measured densities. So fast a quench leaves more disorder than a real glass has, and the composition may really crystallise or unmix. VASP then calculated the cells in r²SCAN+rVV10 at one k-point, without spin. A cell counts as relaxed if no force is over 0.15 eV/Å. A learned potential proposes how the ions follow a strain or a field, and directions in which it slides are pinned. That can leave one cell's modulus a fifth too high. The moduli are Voigt's averages, an upper bound. Neighbours are counted within 0.4 Å of the sum of their covalent radii but not across four-membered rings, and their means are over the atoms. The mean bond length averages each kind of bond's median. The formation energy is from the elements' crystals and molecules, whose runs had their own cutoff and k-meshes, with no correction. The electrons' responses are plain r²SCAN's. The spectrum is of independent electrons on a finer mesh, with the empty bands raised by HSE06's shift. Tauc's line is fitted where α is 100,000 to 400,000 per cm. The index is at 1550 nm, from that spectrum alone. The index leaves out the defects' absorption, below the Tauc gap or under 0.25 eV in r²SCAN. A nearly gapless cell's index can be a fifth from the others'.", "check_against_measurements": {"summary": "Against measurements on chalcogenide films and glasses, this method's mean error, and its root-mean-square error in a change, were: density 3% low and 4% (32 cases, and 1 with no value); Young's modulus 14% low and 20% (32 cases); index 7% high and 11% (18 cases); dielectric constant κ 4% high and 24% (8 cases, and 2 with no value); Tauc gap 22% low and 29% (27 cases). Over amorphous materials of all sorts, they were 1% high and 2% for 50 bond lengths, and 1% high and 13% for 53 coordination numbers. Between like materials the Tauc gap did no better than predicting no change. There were too few cases to judge dielectric constant κ. No formation energy or thermal conductivity was compared.", "properties": {"density": {"bar": "met", "least_change_taken_as_resolved": "10%"}, "Young's modulus": {"bar": "missed, with an error in a change of 20%, against a bar of 13% and 44% for predicting no change", "least_change_taken_as_resolved": "22%"}, "refractive index": {"bar": "missed, with an error in a change of 11%, against a bar of 3.5% and 22% for predicting no change", "least_change_taken_as_resolved": "13%"}, "mean bond length": {"bar": "missed, with an error in a change of 2.7% among films, against a bar of 2% and 22% for predicting no change", "least_change_taken_as_resolved": "4%"}, "mean coordination number": {"bar": "missed, with an error in a change of 13% (15% among films), against a bar of 10% and 69% for predicting no change", "least_change_taken_as_resolved": "17%"}}, "failed": {"Tauc gap, between like materials": "an error in a change of 29%, against a bar of 9% and 24% for predicting no change"}}, "atoms_in_the_cell": {"As": 26, "Ge": 21, "Se": 10, "Te": 43}, "density_g_per_cm3": 5.207, "youngs_modulus_gpa": 23.275, "mean_coordination": 2.7, "mean_bond_length_angstrom": 2.574, "formation_energy_ev_per_atom": 0.034, "static_dielectric_constant": 18.426, "refractive_index": 3.932, "tauc_gap_ev": 0.748, "bulk_modulus_gpa": 18.365, "shear_modulus_gpa": 9.03, "electronic_dielectric_constant": 12.703, "hse06_gap_between_levels_at_gamma_ev": 0.878, "failures": [], "structure_from_the_learned_potential": {"cubic_cell_side_angstrom": 14.557, "positions_angstrom": {"As": [[13.114, 5.457, 0.664], [13.38, 1.483, 4.989], [6.345, 9.163, 2.291], [2.457, 9.053, 14.004], [8.587, 0.723, 9.896], [0.883, 2.365, 13.123], [0.907, 1.99, 6.188], [10.576, 4.296, 5.926], [2.558, 1.436, 4.439], [1.322, 12.673, 12.571], [12.577, 14.396, 13.038], [6.643, 5.584, 3.44], [3.386, 5.876, 11.583], [6.236, 12.173, 7.552], [2.638, 11.962, 6.293], [5.51, 5.84, 10.28], [13.487, 12.131, 12.662], [2.187, 3.313, 0.496], [1.03, 14.458, 7.543], [8.678, 3.178, 9.601], [12.792, 11.556, 10.369], [7.03, 10.14, 6.305], [0.578, 2.51, 2.24], [13.765, 13.756, 5.934], [5.684, 8.23, 7.154], [5.447, 13.617, 11.65]], "Ge": [[14.519, 9.319, 8.2], [7.457, 3.265, 0.298], [7.308, 5.582, 1.108], [11.735, 8.974, 5.416], [4.75, 13.214, 5.891], [8.809, 1.392, 3.62], [9.125, 6.377, 12.651], [2.352, 7.93, 10.772], [5.676, 10.387, 4.28], [10.711, 4.476, 12.383], [2.4, 4.233, 10.047], [6.717, 5.643, 12.399], [8.879, 12.798, 1.043], [3.388, 12.239, 2.093], [10.829, 8.453, 7.751], [7.594, 6.747, 6.676], [1.169, 4.335, 7.138], [1.22, 0.084, 14.074], [8.646, 3.238, 7.076], [8.767, 0.581, 12.436], [1.153, 4.652, 3.33]], "Se": [[3.438, 4.278, 7.889], [6.667, 14.545, 13.484], [12.931, 5.243, 12.809], [0.428, 11.324, 9.434], [9.415, 6.588, 8.22], [6.428, 3.267, 12.702], [13.038, 3.119, 1.244], [5.664, 6.622, 14.294], [6.673, 4.553, 6.736], [0.144, 4.445, 9.323]], "Te": [[9.71, 10.183, 1.346], [12.035, 2.39, 7.024], [10.263, 13.054, 13.165], [2.798, 1.964, 11.336], [4.62, 7.225, 2.995], [3.91, 9.673, 11.914], [7.122, 11.768, 10.741], [11.967, 9.287, 14.479], [3.492, 0.12, 0.768], [5.943, 12.905, 3.601], [12.15, 7.245, 3.453], [14.092, 10.022, 5.748], [2.146, 7.964, 8.191], [10.344, 10.907, 4.402], [1.24, 5.843, 0.853], [11.238, 3.39, 10.104], [14.341, 5.725, 5.327], [6.615, 1.62, 2.162], [8.465, 7.314, 4.267], [6.113, 8.364, 9.748], [0.355, 8.252, 12.423], [9.586, 10.538, 8.709], [3.137, 9.898, 4.729], [9.924, 8.733, 11.744], [10.47, 14.122, 2.806], [9.947, 3.722, 3.474], [4.381, 1.146, 6.355], [8.244, 0.849, 6.122], [1.064, 13.504, 4.078], [13.729, 9.153, 2.094], [13.592, 14.251, 0.952], [11.989, 13.931, 9.521], [7.838, 10.227, 13.017], [5.983, 0.768, 9.696], [12.782, 7.664, 9.229], [3.511, 4.265, 4.205], [10.604, 12.273, 6.824], [9.946, 2.468, 14.122], [14.465, 0.565, 9.857], [3.978, 11.52, 8.666], [5.113, 10.707, 0.559], [1.283, 11.26, 0.307], [9.642, 6.555, 0.636]]}}, "structure_relaxed_by_dft": {"cubic_cell_side_angstrom": 14.595, "positions_angstrom": {"As": [[13.164, 5.358, 0.649], [13.406, 1.558, 5.114], [6.293, 9.193, 2.223], [2.419, 9.083, 14.099], [8.396, 0.549, 9.685], [0.911, 2.339, 13.118], [1.007, 1.894, 6.194], [10.701, 4.371, 6.129], [2.628, 1.367, 4.414], [1.322, 12.688, 12.58], [12.519, 14.419, 13.071], [6.485, 5.699, 3.441], [3.399, 5.85, 11.633], [6.281, 12.168, 7.601], [2.668, 11.966, 6.323], [5.541, 5.813, 10.324], [13.485, 12.19, 12.658], [2.307, 3.25, 0.443], [1.062, 14.362, 7.515], [8.505, 3.029, 9.583], [12.723, 11.655, 10.363], [7.086, 10.131, 6.305], [0.723, 2.469, 2.203], [13.775, 13.803, 5.898], [5.666, 8.232, 7.151], [5.386, 13.562, 11.782]], "Ge": [[14.476, 9.341, 8.253], [7.616, 3.353, 0.343], [7.27, 5.658, 1.111], [11.646, 9.027, 5.448], [4.777, 13.231, 5.949], [8.931, 1.477, 3.624], [9.157, 6.514, 12.752], [2.391, 7.937, 10.838], [5.673, 10.404, 4.287], [10.652, 4.508, 12.609], [2.455, 4.23, 10.069], [6.799, 5.702, 12.44], [8.886, 12.996, 0.9], [3.344, 12.307, 2.117], [10.751, 8.508, 7.783], [7.556, 6.704, 6.687], [1.279, 4.249, 7.129], [1.211, 0.048, 14.109], [8.754, 3.206, 7.114], [8.865, 0.808, 12.24], [1.237, 4.638, 3.254]], "Se": [[3.542, 4.362, 7.926], [6.77, 0.065, 13.361], [12.931, 5.249, 12.836], [0.326, 11.367, 9.437], [9.329, 6.639, 8.284], [6.666, 3.294, 12.729], [13.246, 2.963, 1.108], [5.591, 6.588, 14.302], [6.755, 4.459, 6.633], [0.215, 4.411, 9.279]], "Te": [[9.633, 10.379, 1.323], [12.294, 2.57, 7.254], [10.238, 13.073, 13.052], [2.88, 1.947, 11.375], [4.494, 7.321, 2.864], [3.96, 9.637, 12.048], [7.011, 11.74, 10.757], [11.95, 9.47, 0.081], [3.499, 0.134, 0.736], [5.894, 12.95, 3.622], [12.087, 7.187, 3.572], [14.091, 9.899, 5.754], [2.106, 8.038, 8.253], [10.408, 11.09, 4.419], [1.25, 5.808, 0.768], [11.011, 3.259, 10.342], [14.453, 5.598, 5.29], [6.71, 1.737, 2.205], [8.339, 7.395, 4.267], [6.047, 8.362, 9.772], [0.392, 8.231, 12.493], [9.545, 10.653, 8.678], [3.123, 9.923, 4.722], [9.926, 8.865, 11.746], [10.504, 14.171, 2.723], [10.324, 3.712, 3.638], [4.407, 1.149, 6.403], [8.514, 0.81, 6.111], [1.019, 13.499, 4.021], [13.668, 9.057, 2.217], [13.592, 14.215, 0.949], [12.02, 14.079, 9.542], [7.851, 10.266, 13.053], [5.785, 0.497, 9.655], [12.701, 7.766, 9.326], [3.61, 4.123, 4.063], [10.946, 12.281, 6.908], [10.164, 2.823, 0.05], [14.568, 0.552, 9.819], [4.005, 11.401, 8.621], [5.1, 10.826, 0.538], [1.24, 11.312, 0.268], [9.537, 6.817, 0.724]]}}, "run_times": ["melt and quench on a learned NEP in LAMMPS, and an anneal on PET-MAD-S 1.6, 6 runs (100 atoms): 821 to 1,142 s each on 4 vCPUs (AMD EPYC).", "r²SCAN+rVV10 relaxation in VASP, 6 runs (100 atoms): 324 to 1,337 s each on 16 vCPUs (AMD EPYC, Intel Xeon).", "r²SCAN response to a field in VASP, with no result, 2 runs: 125 to 128 s each on 16 vCPUs (AMD EPYC).", "r²SCAN+rVV10 elastic constants in VASP, 6 runs (100 atoms): 693 to 1,136 s each on 16 vCPUs (AMD EPYC, Intel Xeon).", "HSE06 levels in VASP, 4 runs (100 atoms): 170 to 245 s each on 16 vCPUs (AMD EPYC, Intel Xeon).", "r²SCAN optical spectrum in VASP, 4 runs (100 atoms): 439 to 665 s each on 16 vCPUs (AMD EPYC).", "r²SCAN response to a field in VASP, 2 runs (100 atoms): 1,407 to 1,605 s each on 16 vCPUs (Intel Xeon).", "r²SCAN+rVV10 force constants in VASP, 2 runs (100 atoms): 600 to 739 s each on 16 vCPUs (AMD EPYC)."]}